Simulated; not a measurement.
{"formula": "In2UBr4F2", "space_group": "C2/m", "property": "orbital make-up of the electronic states", "method": {"name": "r²SCAN+rVV10, with Löwdin's projections of the states", "program": "our DFT code", "known_error": "In our tests on 61 crystals, our DFT code and VASP agreed within 0.05 eV on a centre and 1 point on a share nine times in ten, but another choice of orbitals often changes a share by 10 to 60% of itself, and typically moves a centre by 0.1 eV, or by 0.3 for an early metal's d and 0.7 for a metal's p."}, "notes": ["Our DFT code projects the states on free atoms' orbitals, made orthogonal by Löwdin's method, and our own script averages over energy, so counts and shares are approximate.", "A shell's centre is the mean energy of the middle 80% of its filled states, over all its element's atoms, and its marks are the means around their 10% and 90% points. Its count includes its share of the bonds, so a formally empty shell has one too.", "What a shell has below the lowest energy that is counted, as in the 2s bands of N, O and F, is left out, so its count can be short.", "Energies are from the valence-band top, and states are counted down to −12 eV, or −17 for In 5s. A shell may have gaps between its marks, so its centre is a mean and needn't be a level. Weight in a distant band can pull a mark far out, and the centre too.", "In reality the 5f states of U are much changed by spin–orbit coupling and by correlation, which are left out, so their figures are only a rough guide.", "The shares of the highest filled and the lowest empty state are means over any states that are degenerate with them. Those within 0.3 eV can differ, since a flatter band nearby can outweigh that state.", "The rest of the states lies in shells that aren't named, such as most elements' outer s, or in no orbital, as between the atoms. Most metals' empty p shells aren't projected on, so their neighbours' counts and shares take in part of that weight.", "The d shell of U is wide enough to take in part of the neighbours' states, so its weight in the filled states can be too high.", "These states are calculated without spin–orbit coupling, which would split Br 4p and In 5p.", "The remaining notes are on the crystal's structure and ground state.", "A partly filled 5f shell has several states in r²SCAN, and a calculation can end in one that is up to 0.1 eV per atom above the lowest, with another gap and another ranking of the magnetic orders.", "The ground state's moments on uranium are the spins alone, without the orbital moments that spin–orbit coupling brings. The real moments on uranium, and their order, may be quite different, or they may vanish.", "r²SCAN puts the filled 5f levels of uranium too high and the empty ones too low, so the real gap may be much wider than r²SCAN's, as it was by 1.5 to 2 eV in our tests of three dioxides.", "With spin–orbit coupling a gap in r²SCAN+rVV10 is usually too narrow, so it needn't be nearer the real one than the gap without.", "r²SCAN+rVV10 can choose the wrong magnetic order, or give one to a crystal that really has none."], "caution": "The crystal's structure or ground state is in some doubt; see the notes after the results.", "structure": {"cell": {"a": 11.648, "b": 7.86, "c": 5.613, "beta": 97.02}, "sites": [["In", "4i", 0.3298, 0, 0.7085], ["U", "2a", 0, 0, 0], ["Br", "8j", 0.1182, 0.2579, 0.771], ["F", "4i", 0.1357, 0, 0.2717]], "relaxed_in": "r²SCAN+rVV10", "starting_structure": "a calculated one from the Alexandria database"}, "values": {"filled_shells": {"In 5s": {"electrons_per_atom": 1.9, "centre_eV": -2.84, "lower_mark_eV": -5.1, "upper_mark_eV": -1.0}, "In 5p": {"electrons_per_atom": 0.6, "centre_eV": -3.36, "lower_mark_eV": -4.9, "upper_mark_eV": -2.0}, "U 6d": {"electrons_per_atom": 1.5, "centre_eV": -4.58, "lower_mark_eV": -6.2, "upper_mark_eV": -2.4}, "U 5f": {"electrons_per_atom": 2.8, "centre_eV": -1.11, "lower_mark_eV": -5.1, "upper_mark_eV": 0.0}, "Br 4p": {"electrons_per_atom": 5.3, "centre_eV": -2.91, "lower_mark_eV": -4.3, "upper_mark_eV": -1.7}, "F 2p": {"electrons_per_atom": 5.3, "centre_eV": -5.65, "lower_mark_eV": -6.6, "upper_mark_eV": -4.7}}, "shares_within_0.3_eV_of_the_valence_band_top_percent": {"U 5f": 91, "Br 4p": 8, "In 5s": 1}, "shares_within_0.3_eV_of_the_conduction_band_bottom_percent": {"U 5f": 91, "F 2p": 6, "Br 4p": 2, "In 5p": 1, "the rest": 1}, "shares_of_the_highest_filled_state_percent": {"U 5f": 85, "Br 4p": 15}, "shares_of_the_lowest_empty_state_percent": {"U 5f": 90, "F 2p": 4, "In 5p": 4, "Br 4p": 1, "the rest": 1}, "other_spins_edge_below_the_valence_band_top_eV": 0.77, "other_spins_edge_above_the_conduction_band_bottom_eV": 0.5, "top_and_bottom_have_opposite_spins": false}, "ground_state": {"method": "r²SCAN+rVV10", "program": "our DFT code", "energy_above_hull_meV_per_atom": 85, "magnetic_order": "ferromagnetic", "kind_of_order_is_decided_in_this_method": false}, "notes_on_the_results": {"notes": ["The remaining notes are on the crystal's structure and ground state.", "The crystal's strongest bonds, judged by their lengths, formed layers before its relaxation, and now form a three-dimensional network.", "The magnetic order is undecided, since the lowest states are too close to rank with confidence.", "The gap depends on the order: in r²SCAN+rVV10 and on the same k-points, another state, with opposed spins and no net moment, has a gap that is 0.05 eV wider."]}, "run_times": {"this_property": ["Our DFT code, r²SCAN+rVV10 single point with density of states (9 atoms, 80 k-points, 810-point k-mesh for the density of states, spin-polarised): 50 s on 16 vCPUs (Intel Xeon)."]}}